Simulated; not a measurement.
{"formula": "FePd2", "space_group": "P-3m1", "property": "magnetic ground state among collinear orders", "method": {"name": "r²SCAN", "program": "dft", "known_error": "On metals of V to Ni other than oxides and halides in our tests, it told rightly whether a magnet has a net moment or is an antiferromagnet in 82 of 96, made strong magnets' net moments 14% too large on average, and gave moments to 13 of 22 that have no magnetic order. Its competing phases and elements may have used any of our builds. Put on one zero, their energies agreed within 0.13 meV per atom in nine of ten, but about one magnetic run in fifty ended in another state."}, "notes": ["The moments are spins alone, and a site's is that within a sphere whose radius is about 0.4 of its atom's shortest bond.", "Moments that are too large can reverse the polarisation's sign, as they do in iron.", "r²SCAN puts the magnetic metals Cr, Fe and Co too low in energy beside many of their compounds, so one that has been made can seem unstable, most of all where that element is among its competing phases.", "In our tests r²SCAN made most magnetic metals' net moments too large, a few by over half. A weak moment can be several times too large, and even a large one may not be real."], "caution": "Some of these results are doubtful; see the notes after them.", "structure": {"cell": {"a": 2.747, "c": 6.517}, "sites": [["Fe", "1a", 0, 0, 0], ["Pd", "2d", "1/3", "2/3", 0.3187]], "relaxed_in": "r²SCAN", "starting_structure": "a calculated one from the Materials Project"}, "values": {"magnetic_order": "ferromagnetic", "kind_of_order_is_decided_in_this_method": true, "net_moment_μB_per_formula_unit": 3.81, "magnetisation_T": 1.04, "site_moments_μB": {"Fe": 3.31, "Pd": 0.31}, "spin_polarisation_at_fermi_level_percent": -62, "list_of_orders": [{"order": "parallel spins", "energy_meV_per_magnetic_atom": 0}, {"order": "spins opposed in none of the Fe–Fe pairs at 2.75 Å, none at 4.76 Å and all at 6.53 Å", "energy_meV_per_magnetic_atom": 6.2}, {"order": "spins opposed in 1/3 of the Fe–Fe pairs at 2.75 Å, 2/3 at 4.76 Å and none at 6.53 Å", "energy_meV_per_magnetic_atom": 111}, {"order": "spins opposed in 2/3 of the Fe–Fe pairs at 2.75 Å, 1/3 at 4.76 Å and none at 6.53 Å", "energy_meV_per_magnetic_atom": 212}]}, "ground_state": {"method": "r²SCAN", "program": "dft", "energy_above_hull_meV_per_atom": 51}, "notes_on_the_results": {"notes": ["By their coarse meshes of k-points, the list's energies can be several meV off.", "The polarisation is averaged over about 0.1 eV, and is negative since it favours the minority spin.", "The crystal lies 51 meV per atom above another structure of this formula, one from Alexandria in space group I4/mmm.", "This is the lowest state found from nine collinear starts. The list's distances and energies, per Fe, are from rougher runs with fewer k-points, on the structure relaxed from parallel spins. With the full k-points, and relaxed only where that promised a gain, the best other state lies 6.4 meV per Fe higher. The list leaves out further states, from +249 up."]}}